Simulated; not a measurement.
{"film": "amorphous In–Ga oxide (In:Ga = 1:5)", "defect": "an oxygen vacancy", "method": "Plane-wave PAW DFT in VASP 6.6.1, with the potentials In_d, Ga_d_GW, Zn, O and H, at 450 eV, in a periodic amorphous cell of about 72 metal atoms, made self-consistent at the one k-point (¼, ¼, ¼). Each run begins with a rough one in PBEsol, which in a charged cell gives a BRMIX warning, as it starts from neutral atoms. Every run is a single point at a structure that r²SCAN relaxed in our DFT code, in a cell that a learned potential had quenched. A defect's structure is a minimum from a search about one site. It needn't be the lowest there, nor its charge the stable one. The cell has one defect for about 100 O, and a uniform background cancels any charge. Its O are matched to the perfect film's by the least movement, which also names any vacant site, and a distance from the defect is from the nearest of that site and its H. The O K edge is the absorption of X-rays by one O's 1s electron, in the dipole approximation, as the mean of three polarisations. The cell is made self-consistent, without spin, with a whole 1s electron or half of one taken from that O and from the cell, in the meta-GGA r²SCAN or LAK. With that density held, the empty levels are found at four special k-points. A line's energy is its level, plus the cost in total energy of the whole hole in the same functional, plus one constant for each method, which puts crystalline ZnO's highest peak at 537.6 eV, the median of seven published spectra, which span 1.1 eV. Lines are Gaussians, 1 eV wide at half height, and there are no vibrations or excitations of a second electron. Everything is for 528 to 548 eV. The edge is where the cross-section first reaches 0.25 Mb, the mean energy is weighted by it, and a peak is a maximum that stands out by 3% of the highest. An initial-state shift is the depth of r²SCAN's 1s level with no hole, less the mean in the perfect cell. For that, the levels of the half of the atoms that lie furthest from the defect are aligned with the perfect cell's. The O is the hydroxyl's, or at a vacancy the one within 4 Å whose level the vacancy changes most, up or down. It's compared with the O at the same site of the perfect film. A film's spectrum would be the mean over all its O. In, Ga and Zn count as bonded to O within 2.65, 2.35 and 2.5 Å, and to H within 2.45, 2.2 and 2.25, and H to O within 1.3.", "film's_making": "The film is modelled by 8 cubic, periodic and stoichiometric cells of 180 atoms, with no surface and no hydrogen of their own. A learned potential cooled each from a melt, at 10 K/ps from 1,900 to 700 K, at no pressure. r²SCAN relaxed the cells to zero pressure, though a cube keeps a shear stress of about 1 GPa, and aged them: it put a vacancy (neutral, and +2) or a proton at each O, or a hydride beside each metal atom, relaxed, undid that and relaxed again, and kept any form that was over 0.04 eV lower with no O–O or metal–metal bond. A wider search can still find lower ones. A sputtered or ALD film isn't made so, and its structure may differ.", "known_errors": "At three sites in r²SCAN with a whole hole, a 3×3×3 mesh in place of the four k-points changed the cross-section by 1% on average, and moved the edge and peaks by at most 0.1 eV, though a faint peak can come or go. No larger cell was tried, and no second code has repeated a spectrum.", "lab_check": "Six measured peaks of crystalline β-Ga₂O₃, In₂O₃ and Mg(OH)₂ were compared with our nearest ones. On the scale that we had fixed beforehand, from the highest peaks of ZnO and MgO, r²SCAN's with a whole hole were 1.0 eV off on average, or 30% of the peaks' spacing, which misses our bar of 15%. That matched different peaks of MgO, so after seeing the spectra we set the scale here on ZnO alone. On it the miss is 0.5 eV (15%) with a whole hole in either functional, which is no fresh test. Half a hole does as well on the oxides, but gives no separate first peak in the hydroxide. The heights weren't checked, and we found no measured spectrum of a film like these or of a defect.", "series": "O K edges: oxygen vacancies in amorphous In–Ga oxide (In:Ga = 1:5)", "cell": {"name": "cell 6, site 127", "atoms_with_no_defect": "In12 Ga60 O108", "side_Å": 13.13, "film's_density_g/cm³": 5.5}, "charge": "0", "metals_about_the_vacant_site_in_the_perfect_film": "InGa2", "atoms_within_4_Å_of_the_defect_or_described_below,_by_their_numbers_in_this_cell,_xyz_in_Å": "the vacant site: 0.00 0.00 0.00; Ga 63: 0.06 0.60 -1.24; In 7: -0.34 1.54 1.21; O 104: 1.65 -0.06 -2.12; Ga 13: 0.62 -2.62 0.23; O 100: -0.98 -2.38 1.09; Ga 41: 2.60 -0.03 1.21; O 176: 2.11 -1.81 0.79; O 135: -1.25 0.25 -2.59; O 73: 1.50 0.66 2.45; O 143: 0.02 2.40 -1.75; O 114: 0.62 -2.67 -1.58; O 158: -1.44 0.30 2.82; O 144: 3.01 1.22 -0.07; O 165: -3.12 0.93 0.21; Ga 42: -1.26 -1.49 2.70; O 137: 1.13 3.29 0.52; Ga 68: 2.18 -2.00 -2.48; O 148: -2.02 3.22 1.01", "O": "atom 165", "is": "the most changed O within 4 Å", "neighbours_(and_how_many_O_each_metal_has)": "Ga at 1.78 Å (4 O), Ga at 1.79 Å (4 O)", "from_the_defect_Å": 3.26, "in_the_perfect_film": "Ga at 1.83 Å (4 O), Ga at 1.84 Å (4 O), In at 2.19 Å (6 O)", "moved_from_there_Å": 0.1, "initial-state_shift_in_r²SCAN_eV": -1.0, "of_which_the_change_from_the_perfect_film_eV": -0.97, "absorption_in_the_perfect_film": {"cross-section_in_Mb_at_every_0.5_eV_from_528_eV": {"r²SCAN, whole hole": "0.00 0.00 0.00 0.00 0.00 0.00 0.01 0.03 0.09 0.23 0.43 0.69 0.95 1.07 1.04 0.98 0.95 0.90 0.92 0.94 0.87 0.77 0.68 0.63 0.59 0.55 0.49 0.42 0.38 0.35 0.32 0.28 0.26 0.29 0.34 0.38 0.36 0.34 0.33 0.33 0.36", "r²SCAN, half a hole": "0.00 0.00 0.00 0.00 0.00 0.00 0.01 0.05 0.12 0.21 0.32 0.49 0.71 0.87 0.90 0.99 1.03 1.00 1.09 1.16 1.15 1.05 0.95 0.86 0.81 0.79 0.70 0.60 0.53 0.46 0.38 0.32 0.33 0.38 0.43 0.42 0.40 0.38 0.37 0.39 0.43", "LAK, whole hole": "0.00 0.00 0.00 0.00 0.00 0.00 0.01 0.03 0.11 0.24 0.44 0.67 0.91 1.05 1.05 1.01 0.95 0.88 0.89 0.90 0.83 0.73 0.64 0.59 0.55 0.53 0.48 0.41 0.37 0.34 0.31 0.27 0.26 0.29 0.34 0.37 0.35 0.33 0.32 0.32 0.36"}, "peaks_in_eV_(and_Mb)": {"r²SCAN, whole hole": "534.6 (1.07), 537.3 (0.95), 545.5 (0.38)", "r²SCAN, half a hole": "537.7 (1.17), 545.1 (0.43)", "LAK, whole hole": "534.7 (1.06), 545.4 (0.37)"}, "edge_eV": {"r²SCAN, whole hole": 532.56, "r²SCAN, half a hole": 532.71, "LAK, whole hole": 532.52}, "mean_energy_eV": {"r²SCAN, whole hole": 538.61, "r²SCAN, half a hole": 539.06, "LAK, whole hole": 538.57}}, "absorption_with_the_defect": {"cross-section_in_Mb_at_every_0.5_eV_from_528_eV": {"r²SCAN, whole hole": "0.00 0.00 0.00 0.00 0.01 0.06 0.16 0.28 0.37 0.49 0.65 0.77 0.85 0.92 0.94 0.89 0.88 0.78 0.72 0.71 0.67 0.65 0.60 0.50 0.42 0.39 0.37 0.41 0.41 0.36 0.34 0.37 0.40 0.44 0.44 0.43 0.43 0.43 0.44 0.44 0.42", "r²SCAN, half a hole": "0.00 0.00 0.00 0.01 0.03 0.08 0.15 0.21 0.27 0.39 0.53 0.67 0.78 0.87 0.92 0.99 1.01 0.94 0.93 0.91 0.91 0.90 0.79 0.69 0.61 0.53 0.52 0.52 0.45 0.41 0.41 0.44 0.49 0.50 0.48 0.48 0.50 0.50 0.52 0.50 0.49", "LAK, whole hole": "0.00 0.00 0.00 0.00 0.02 0.08 0.18 0.29 0.36 0.47 0.63 0.75 0.86 0.93 0.90 0.87 0.85 0.76 0.70 0.68 0.64 0.61 0.57 0.48 0.42 0.39 0.37 0.39 0.40 0.36 0.35 0.37 0.40 0.43 0.42 0.41 0.42 0.43 0.44 0.44 0.41"}, "peaks_in_eV_(and_Mb)": {"r²SCAN, whole hole": "534.8 (0.95), 541.8 (0.42)", "r²SCAN, half a hole": "535.8 (1.02), 544.3 (0.50)", "LAK, whole hole": "534.6 (0.94), 541.8 (0.41), 547.2 (0.45)"}, "edge_eV": {"r²SCAN, whole hole": 531.38, "r²SCAN, half a hole": 531.87, "LAK, whole hole": 531.31}, "mean_energy_eV": {"r²SCAN, whole hole": 538.61, "r²SCAN, half a hole": 538.98, "LAK, whole hole": 538.59}}, "change_from_the_perfect_film_eV": {"edge": {"r²SCAN, whole hole": -1.18, "r²SCAN, half a hole": -0.84, "LAK, whole hole": -1.2}, "mean energy": {"r²SCAN, whole hole": 0.0, "r²SCAN, half a hole": -0.09, "LAK, whole hole": 0.02}}, "run_times": ["r²SCAN ground state, with core levels and field gradients, in VASP, 2 runs (179 to 180 atoms): 589 to 748 s each on 16 vCPUs (Intel Xeon).", "r²SCAN single point with a core hole, and its absorption at that density, in VASP, 2 runs (179 to 180 atoms): 2,454 to 4,132 s each on 16 vCPUs (AMD EPYC, Intel Xeon).", "r²SCAN single point with half a core hole, and its absorption at that density, in VASP, 2 runs (179 to 180 atoms): 2,219 to 2,647 s each on 16 vCPUs (AMD EPYC).", "LAK single point with a core hole, and its absorption at that density, in VASP, 2 runs (179 to 180 atoms): 3,059 to 4,709 s each on 16 vCPUs (AMD EPYC).", "LAK ground state, with core levels and field gradients, in VASP, 2 runs (179 to 180 atoms): 712 to 1,007 s each on 16 vCPUs (AMD EPYC, Intel Xeon)."]}